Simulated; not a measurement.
{"material": "amorphous Mg₀.₉Hf₀.₁O₀.₆₇N₀.₂₉ on GaN", "family": "amorphous insulators on GaN and silicon carbide", "design": {"channel": "GaN", "host": "Mg", "guest": "Hf", "share": 0.1, "nitrogen": 0.3}, "what": "one periodic stack of partly crystallised Mg₀.₉Hf₀.₁O₀.₆₇N₀.₂₉ and GaN(0001), with two interfaces", "formula": "Ga120Hf7Mg63H18N142O53", "method": "Quenched from the melt with the learned potential PET-MAD, and partly relaxed in r²SCAN with the channel's inner planes held. The barriers use this stack's line-up, HSE06 edges for the channel, and dielectric-dependent PBE0 edges for the vibrating glass. The channel is two mirrored halves, whose backs are capped with hydrogen and face each other across a gap.", "check_against_measurements": {"summary": "Barriers for holes were compared with 18 photoemission values from three groups, mostly of simple oxides on GaN. A change of insulator within one group's values was 0.63 eV off, against 1.03 eV for predicting no change, but among the metal oxides alone it was hardly better than predicting no change. Barriers for electrons failed the same check (1.6 eV off, no better than no change), and oxynitrides, the interface's own dipole and the other properties are unchecked.", "properties": {"barrier for holes": {"bar": "missed, with an error in a change of 0.63 eV, where 0.5 was allowed and predicting no change gives 1.03", "least_change_taken_as_resolved": "0.65 eV"}}, "failed": {"barrier for electrons": "an error in a change of 1.63 eV, against a bar of 0.50 and 1.60 for predicting no change"}}, "known_limit": "Against 12 measured cases on GaN and SiC, ten of this method's conduction edges were within about 0.8 eV, as often high as low. MgO's was about 3 eV too low, and that of an oxide of Al and Ti 1.5 eV too high. So a change in the barrier for electrons between insulators was no better than predicting none.", "caveats": ["By our own rule, a cell is partly crystallised if its cations' strongest Bragg peak is over half a perfect crystal's. Glassy ones have 0.15 to 0.4 of it, and some lie between.", "The hybrid's gaps of these glasses can miss those of real films by about 2 eV either way. Silica's is 9.9 eV against a measured 8.9 (Afanas'ev and Stesmans, 2000), and MgO's barriers on GaN are 2.3 eV for holes and 0.1 for electrons, against a measured 1.2 and 2.8 (Supardan and colleagues, 2019)."], "why_null": "On GaN, this method put the conduction edge about 3 eV too low for MgO, and 1.5 eV too high for an oxide of Al and Ti, so it gives no barrier for electrons for insulators like those.", "against_photoemission": "This very pair wasn't compared. In the check's MgO on GaN, the insulator's conduction edge over the channel's valence edge is 2.91 eV below one group's measured value, and the barrier for holes is 1.12 eV above one group's measured value. Nitrogen moves the valence edge, and this design may miss by another amount.", "quench_ps": 13.8, "partly_crystallised": true, "strongest_bragg_peak_of_the_cations": 0.525, "barriers_ev": {"electrons": null, "holes": 0.335}, "r2scan_gap_at_one_k_point_ev": 0.883, "largest_force_left_ev_angstrom": 0.073, "structure_from_learned_potential": {"lattice_angstrom": [[9.567, 5.524, 0.0], [-9.567, 5.524, 0.0], [0.0, 0.0, 46.807]], "sites_fractional": [["Ga", 0.9947, 0.4977, 0.5994], ["Ga", 0.1631, 0.8316, 0.5993], ["Ga", 0.9961, 0.9963, 0.6013], ["Ga", 0.1667, 0.3322, 0.5909], ["Ga", 0.3311, 0.6651, 0.5988], ["Ga", 0.3319, 0.1653, 0.6012], ["Ga", 0.4971, 0.4961, 0.6016], ["Ga", 0.6645, 0.8293, 0.6008], ["Ga", 0.4972, 0.9975, 0.5996], ["Ga", 0.6602, 0.3286, 0.6003], ["Ga", 0.8273, 0.6629, 0.6011], ["Ga", 0.8294, 0.1634, 0.6003], ["N", 0.1625, 0.6638, 0.586], ["N", 0.3304, 0.9969, 0.5859], ["N", 0.1627, 0.1623, 0.586], ["N", 0.3318, 0.5005, 0.5847], ["N", 0.4986, 0.8313, 0.5863], ["N", 0.496, 0.3292, 0.5855], ["N", 0.6639, 0.6645, 0.586], ["N", 0.8316, 0.9982, 0.5866], ["N", 0.6644, 0.1638, 0.5861], ["N", 0.8287, 0.4967, 0.5864], ["N", 0.996, 0.8309, 0.5867], ["N", 0.9968, 0.3313, 0.586], ["Ga", 0.1663, 0.6666, 0.5441], ["Ga", 0.3333, 0.9998, 0.5442], ["Ga", 0.1665, 0.1635, 0.5434], ["Ga", 0.336, 0.5023, 0.5429], ["Ga", 0.5008, 0.8337, 0.5442], ["Ga", 0.4997, 0.333, 0.5444], ["Ga", 0.6665, 0.6665, 0.5446], ["Ga", 0.833, 0.9993, 0.5446], ["Ga", 0.666, 0.1665, 0.5442], ["Ga", 0.8319, 0.4998, 0.5444], ["Ga", 0.9989, 0.8325, 0.5445], ["Ga", 0.9975, 0.333, 0.5431], ["N", 0.0, 0.5, 0.5303], ["N", 0.1667, 0.8333, 0.5303], ["N", 0.0, 0.0, 0.5303], ["N", 0.1667, 0.3333, 0.5303], ["N", 0.3333, 0.6667, 0.5303], ["N", 0.3333, 0.1667, 0.5303], ["N", 0.5, 0.5, 0.5303], ["N", 0.6667, 0.8333, 0.5303], ["N", 0.5, 0.0, 0.5303], ["N", 0.6667, 0.3333, 0.5303], ["N", 0.8333, 0.6667, 0.5303], ["N", 0.8333, 0.1667, 0.5303], ["Ga", 0.0, 0.5, 0.4885], ["Ga", 0.1667, 0.8333, 0.4885], ["Ga", 0.0, 0.0, 0.4885], ["Ga", 0.1667, 0.3333, 0.4885], ["Ga", 0.3333, 0.6667, 0.4885], ["Ga", 0.3333, 0.1667, 0.4885], ["Ga", 0.5, 0.5, 0.4885], ["Ga", 0.6667, 0.8333, 0.4885], ["Ga", 0.5, 0.0, 0.4885], ["Ga", 0.6667, 0.3333, 0.4885], ["Ga", 0.8333, 0.6667, 0.4885], ["Ga", 0.8333, 0.1667, 0.4885], ["N", 0.1667, 0.6667, 0.4748], ["N", 0.3333, 1.0, 0.4748], ["N", 0.1667, 0.1667, 0.4748], ["N", 0.3333, 0.5, 0.4748], ["N", 0.5, 0.8333, 0.4748], ["N", 0.5, 0.3333, 0.4748], ["N", 0.6667, 0.6667, 0.4748], ["N", 0.8333, 1.0, 0.4748], ["N", 0.6667, 0.1667, 0.4748], ["N", 0.8333, 0.5, 0.4748], ["N", 0.0, 0.8333, 0.4748], ["N", 1.0, 0.3333, 0.4748], ["Ga", 0.1667, 0.6667, 0.433], ["Ga", 0.3333, 1.0, 0.433], ["Ga", 0.1667, 0.1667, 0.433], ["Ga", 0.3333, 0.5, 0.433], ["Ga", 0.5, 0.8333, 0.433], ["Ga", 0.5, 0.3333, 0.433], ["Ga", 0.6667, 0.6667, 0.433], ["Ga", 0.8333, 1.0, 0.433], ["Ga", 0.6667, 0.1667, 0.433], ["Ga", 0.8333, 0.5, 0.433], ["Ga", 0.0, 0.8333, 0.433], ["Ga", 1.0, 0.3333, 0.433], ["N", 0.0, 0.5, 0.4193], ["N", 0.1667, 0.8333, 0.4193], ["N", 0.0, 0.0, 0.4193], ["N", 0.1667, 0.3333, 0.4193], ["N", 0.3333, 0.6667, 0.4193], ["N", 0.3333, 0.1667, 0.4193], ["N", 0.5, 0.5, 0.4193], ["N", 0.6667, 0.8333, 0.4193], ["N", 0.5, 0.0, 0.4193], ["N", 0.6667, 0.3333, 0.4193], ["N", 0.8333, 0.6667, 0.4193], ["N", 0.8333, 0.1667, 0.4193], ["Ga", 0.0, 0.5, 0.3775], ["Ga", 0.1667, 0.8333, 0.3775], ["Ga", 0.0, 0.0, 0.3775], ["Ga", 0.1667, 0.3333, 0.3775], ["Ga", 0.3333, 0.6667, 0.3775], ["Ga", 0.3333, 0.1667, 0.3775], ["Ga", 0.5, 0.5, 0.3775], ["Ga", 0.6667, 0.8333, 0.3775], ["Ga", 0.5, 0.0, 0.3775], ["Ga", 0.6667, 0.3333, 0.3775], ["Ga", 0.8333, 0.6667, 0.3775], ["Ga", 0.8333, 0.1667, 0.3775], ["N", 0.1667, 0.6667, 0.3638], ["N", 0.3333, 1.0, 0.3638], ["N", 0.1667, 0.1667, 0.3638], ["N", 0.3333, 0.5, 0.3638], ["N", 0.5, 0.8333, 0.3638], ["N", 0.5, 0.3333, 0.3638], ["N", 0.6667, 0.6667, 0.3638], ["N", 0.8333, 1.0, 0.3638], ["N", 0.6667, 0.1667, 0.3638], ["N", 0.8333, 0.5, 0.3638], ["N", 0.0, 0.8333, 0.3638], ["N", 1.0, 0.3333, 0.3638], ["H", 0.3333, 1.0, 0.342], ["H", 0.1667, 0.1667, 0.342], ["H", 0.3333, 0.5, 0.342], ["H", 0.5, 0.8333, 0.342], ["H", 0.6667, 0.6667, 0.342], ["H", 0.6667, 0.1667, 0.342], ["H", 0.8333, 0.5, 0.342], ["H", 0.0, 0.8333, 0.342], ["H", 1.0, 0.3333, 0.342], ["Ga", 0.0024, 0.5008, 0.9993], ["Ga", 0.1682, 0.8361, 0.9987], ["Ga", 0.0037, 0.0011, 0.0001], ["Ga", 0.1714, 0.3325, 0.9995], ["Ga", 0.3352, 0.6675, 0.9987], ["Ga", 0.3368, 0.1711, 0.9978], ["Ga", 0.5053, 0.4997, 0.9975], ["Ga", 0.6689, 0.8325, 0.9991], ["Ga", 0.5013, 0.0028, 0.0082], ["Ga", 0.6733, 0.3379, 0.9967], ["Ga", 0.8371, 0.6673, 0.9978], ["Ga", 0.8381, 0.1686, 0.9989], ["N", 0.1694, 0.6682, 0.0125], ["N", 0.3335, 0.0008, 0.0142], ["N", 0.1685, 0.1669, 0.0143], ["N", 0.339, 0.503, 0.0126], ["N", 0.5018, 0.8338, 0.0133], ["N", 0.5065, 0.3363, 0.0129], ["N", 0.6688, 0.6671, 0.0127], ["N", 0.834, 0.0009, 0.0128], ["N", 0.6716, 0.1689, 0.013], ["N", 0.838, 0.5015, 0.0134], ["N", 0.0024, 0.8341, 0.0135], ["N", 0.0022, 0.3343, 0.0131], ["Ga", 0.1667, 0.6668, 0.0548], ["Ga", 0.3308, 0.0003, 0.0562], ["Ga", 0.1671, 0.1667, 0.0553], ["Ga", 0.3347, 0.5, 0.0547], ["Ga", 0.5002, 0.8311, 0.0561], ["Ga", 0.5011, 0.334, 0.0544], ["Ga", 0.6669, 0.6657, 0.0546], ["Ga", 0.8337, 0.0002, 0.055], ["Ga", 0.6699, 0.1701, 0.0559], ["Ga", 0.8339, 0.5005, 0.0548], ["Ga", 0.9997, 0.8329, 0.055], ["Ga", 0.0008, 0.334, 0.0551], ["N", 0.0, 0.5, 0.0692], ["N", 0.1667, 0.8333, 0.0692], ["N", 0.0, 0.0, 0.0692], ["N", 0.1667, 0.3333, 0.0692], ["N", 0.3333, 0.6667, 0.0692], ["N", 0.3333, 0.1667, 0.0692], ["N", 0.5, 0.5, 0.0692], ["N", 0.6667, 0.8333, 0.0692], ["N", 0.5, 0.0, 0.0692], ["N", 0.6667, 0.3333, 0.0692], ["N", 0.8333, 0.6667, 0.0692], ["N", 0.8333, 0.1667, 0.0692], ["Ga", 0.0, 0.5, 0.111], ["Ga", 0.1667, 0.8333, 0.111], ["Ga", 0.0, 0.0, 0.111], ["Ga", 0.1667, 0.3333, 0.111], ["Ga", 0.3333, 0.6667, 0.111], ["Ga", 0.3333, 0.1667, 0.111], ["Ga", 0.5, 0.5, 0.111], ["Ga", 0.6667, 0.8333, 0.111], ["Ga", 0.5, 0.0, 0.111], ["Ga", 0.6667, 0.3333, 0.111], ["Ga", 0.8333, 0.6667, 0.111], ["Ga", 0.8333, 0.1667, 0.111], ["N", 0.1667, 0.6667, 0.1246], ["N", 0.3333, 1.0, 0.1246], ["N", 0.1667, 0.1667, 0.1246], ["N", 0.3333, 0.5, 0.1246], ["N", 0.5, 0.8333, 0.1246], ["N", 0.5, 0.3333, 0.1246], ["N", 0.6667, 0.6667, 0.1246], ["N", 0.8333, 1.0, 0.1246], ["N", 0.6667, 0.1667, 0.1246], ["N", 0.8333, 0.5, 0.1246], ["N", 0.0, 0.8333, 0.1246], ["N", 1.0, 0.3333, 0.1246], ["Ga", 0.1667, 0.6667, 0.1665], ["Ga", 0.3333, 1.0, 0.1665], ["Ga", 0.1667, 0.1667, 0.1665], ["Ga", 0.3333, 0.5, 0.1665], ["Ga", 0.5, 0.8333, 0.1665], ["Ga", 0.5, 0.3333, 0.1665], ["Ga", 0.6667, 0.6667, 0.1665], ["Ga", 0.8333, 1.0, 0.1665], ["Ga", 0.6667, 0.1667, 0.1665], ["Ga", 0.8333, 0.5, 0.1665], ["Ga", 0.0, 0.8333, 0.1665], ["Ga", 1.0, 0.3333, 0.1665], ["N", 0.0, 0.5, 0.1801], ["N", 0.1667, 0.8333, 0.1801], ["N", 0.0, 0.0, 0.1801], ["N", 0.1667, 0.3333, 0.1801], ["N", 0.3333, 0.6667, 0.1801], ["N", 0.3333, 0.1667, 0.1801], ["N", 0.5, 0.5, 0.1801], ["N", 0.6667, 0.8333, 0.1801], ["N", 0.5, 0.0, 0.1801], ["N", 0.6667, 0.3333, 0.1801], ["N", 0.8333, 0.6667, 0.1801], ["N", 0.8333, 0.1667, 0.1801], ["Ga", 0.0, 0.5, 0.2219], ["Ga", 0.1667, 0.8333, 0.2219], ["Ga", 0.0, 0.0, 0.2219], ["Ga", 0.1667, 0.3333, 0.2219], ["Ga", 0.3333, 0.6667, 0.2219], ["Ga", 0.3333, 0.1667, 0.2219], ["Ga", 0.5, 0.5, 0.2219], ["Ga", 0.6667, 0.8333, 0.2219], ["Ga", 0.5, 0.0, 0.2219], ["Ga", 0.6667, 0.3333, 0.2219], ["Ga", 0.8333, 0.6667, 0.2219], ["Ga", 0.8333, 0.1667, 0.2219], ["N", 0.1667, 0.6667, 0.2356], ["N", 0.3333, 1.0, 0.2356], ["N", 0.1667, 0.1667, 0.2356], ["N", 0.3333, 0.5, 0.2356], ["N", 0.5, 0.8333, 0.2356], ["N", 0.5, 0.3333, 0.2356], ["N", 0.6667, 0.6667, 0.2356], ["N", 0.8333, 1.0, 0.2356], ["N", 0.6667, 0.1667, 0.2356], ["N", 0.8333, 0.5, 0.2356], ["N", 0.0, 0.8333, 0.2356], ["N", 1.0, 0.3333, 0.2356], ["H", 0.3333, 1.0, 0.2574], ["H", 0.1667, 0.1667, 0.2574], ["H", 0.3333, 0.5, 0.2574], ["H", 0.5, 0.8333, 0.2574], ["H", 0.6667, 0.6667, 0.2574], ["H", 0.6667, 0.1667, 0.2574], ["H", 0.8333, 0.5, 0.2574], ["H", 0.0, 0.8333, 0.2574], ["H", 1.0, 0.3333, 0.2574], ["O", 0.6483, 0.4789, 0.6907], ["O", 0.0365, 0.8556, 0.8617], ["N", 0.3172, 0.8141, 0.6888], ["Mg", 0.6515, 0.3296, 0.8833], ["Mg", 0.9817, 0.8215, 0.6623], ["O", 0.7565, 0.646, 0.8469], ["Mg", 0.814, 0.1489, 0.7169], ["N", 0.3124, 0.4858, 0.7411], ["O", 0.9785, 0.3193, 0.7407], ["Mg", 0.1648, 0.4985, 0.7693], ["Mg", 0.9683, 0.3245, 0.6654], ["Mg", 0.1722, 0.8339, 0.8862], ["O", 0.5113, 0.5214, 0.7885], ["N", 0.1537, 0.3487, 0.7995], ["O", 0.2042, 0.486, 0.9066], ["O", 0.9888, 0.4908, 0.6395], ["O", 0.4477, 0.9891, 0.7979], ["Mg", 0.9839, 0.6337, 0.7764], ["Mg", 0.6537, 0.9873, 0.7706], ["Mg", 0.1427, 0.1703, 0.8205], ["Mg", 0.6159, 0.6583, 0.8214], ["Mg", 0.3273, 0.3458, 0.7723], ["O", 0.337, 0.1878, 0.7981], ["O", 0.8474, 0.1707, 0.9574], ["Mg", 0.2707, 0.5262, 0.8262], ["Mg", 0.6503, 0.3199, 0.716], ["Mg", 0.309, 0.148, 0.7188], ["O", 0.657, 0.3191, 0.64], ["Mg", 0.5124, 0.3176, 0.942], ["Mg", 0.3669, 0.635, 0.8817], ["Mg", 0.474, 0.4702, 0.7121], ["Mg", 0.9997, 0.9944, 0.8832], ["Mg", 0.163, 0.1523, 0.9428], ["Mg", 0.984, 0.1467, 0.7704], ["N", 0.5902, 0.3258, 0.841], ["Mg", 0.1686, 0.0111, 0.7774], ["Mg", 0.5041, 0.8187, 0.9345], ["Mg", 0.157, 0.1375, 0.6647], ["Mg", 0.8174, 0.3026, 0.7687], ["Mg", 0.8153, 0.9986, 0.8198], ["Mg", 0.8791, 0.7001, 0.8828], ["O", 0.992, 0.9936, 0.6413], ["Mg", 0.664, 0.1607, 0.6617], ["Mg", 0.6495, 0.6554, 0.6605], ["Mg", 0.8764, 0.1921, 0.8801], ["Mg", 0.3054, 0.8244, 0.7663], ["O", 0.0151, 0.5009, 0.9572], ["Mg", 0.8247, 0.8493, 0.7747], ["O", 0.3233, 0.6636, 0.6387], ["O", 0.6623, 0.8334, 0.9592], ["O", 0.6578, 0.828, 0.7974], ["O", 0.5407, 0.6949, 0.905], ["Hf", 0.8462, 0.5155, 0.9351], ["O", 0.6493, 0.9967, 0.9128], ["O", 0.3078, 0.9913, 0.744], ["Mg", 0.6554, 0.4973, 0.7664], ["Mg", 0.4656, 0.1438, 0.7672], ["O", 0.1614, 0.9803, 0.6905], ["O", 0.6617, 0.0013, 0.6893], ["O", 0.8072, 0.4874, 0.7401], ["Mg", 0.497, 0.9916, 0.7169], ["Mg", 0.4899, 0.9996, 0.8907], ["O", 0.2346, 0.6666, 0.8553], ["O", 0.8178, 0.666, 0.7853], ["O", 0.4931, 0.9928, 0.6401], ["O", 0.1742, 0.8415, 0.9591], ["N", 0.3195, 0.1472, 0.6407], ["O", 0.0264, 0.3585, 0.8578], ["N", 0.8387, 0.0161, 0.8609], ["Mg", 0.6877, 0.1848, 0.9321], ["Mg", 0.9735, 0.9985, 0.7167], ["O", 0.3425, 0.676, 0.9585], ["O", 0.2441, 0.2199, 0.8579], ["O", 0.8246, 0.6582, 0.641], ["O", 0.8963, 0.4497, 0.7996], ["O", 0.6676, 0.8348, 0.6407], ["Mg", 0.7639, 0.4905, 0.8243], ["O", 0.815, 0.3185, 0.6906], ["O", 0.3058, 0.3087, 0.691], ["O", 0.9959, 0.9977, 0.9603], ["Mg", 0.066, 0.5259, 0.8809], ["N", 0.483, 0.4905, 0.6402], ["O", 0.8422, 0.8121, 0.695], ["N", 0.4998, 0.1727, 0.907], ["N", 0.8424, 0.6652, 0.9579], ["O", 0.3174, 0.6799, 0.7975], ["Mg", 0.4609, 0.1314, 0.8265], ["O", 0.3552, 0.9786, 0.8564], ["Mg", 0.5049, 0.8314, 0.6619], ["N", 0.4819, 0.8256, 0.744], ["O", 0.7004, 0.517, 0.9034], ["Mg", 0.4772, 0.6832, 0.7758], ["Mg", 0.4918, 0.3294, 0.6579], ["Mg", 0.6782, 0.6757, 0.9387], ["Hf", 0.1603, 0.6496, 0.6637], ["Mg", 0.7067, 0.8798, 0.8891], ["O", 0.1688, 0.0048, 0.909], ["Mg", 0.9828, 0.4902, 0.7186], ["N", 0.9909, 0.9953, 0.7993], ["N", 0.1705, 0.3332, 0.9595], ["Mg", 0.4253, 0.363, 0.833], ["N", 0.1401, 0.8136, 0.7993], ["N", 0.1491, 0.1577, 0.742], ["O", 0.3429, 0.8409, 0.9122], ["Mg", 0.1826, 0.6896, 0.9381], ["Mg", 0.0053, 0.8419, 0.9396], ["Mg", 0.3256, 0.1295, 0.8818], ["N", 0.0175, 0.6517, 0.9055], ["N", 0.1583, 0.4866, 0.6867], ["Mg", 0.32, 0.0106, 0.9362], ["O", 0.1594, 0.823, 0.64], ["Mg", 0.9664, 0.3245, 0.8177], ["Mg", 0.8136, 0.484, 0.6591], ["Mg", 0.8203, 0.6302, 0.7093], ["N", 0.6948, 0.3403, 0.9572], ["N", 0.337, 0.1686, 0.959], ["N", 0.8147, 0.9813, 0.7428], ["O", 0.8221, 0.1546, 0.7942], ["Hf", 0.0218, 0.3313, 0.937], ["Hf", 0.3409, 0.6643, 0.7179], ["Mg", 0.829, 0.0049, 0.6592], ["O", 0.0277, 0.1879, 0.9079], ["O", 0.4946, 0.3256, 0.7429], ["Hf", 0.2892, 0.8206, 0.824], ["Mg", 0.66, 0.8433, 0.715], ["O", 0.8401, 0.323, 0.9047], ["Mg", 0.1677, 0.82, 0.7162], ["O", 0.481, 0.1411, 0.6917], ["Hf", 0.3304, 0.9967, 0.6626], ["O", 0.9933, 0.1616, 0.6879], ["Mg", 0.3478, 0.5173, 0.6628], ["Mg", 0.168, 0.3249, 0.8784], ["Mg", 0.5891, 0.5683, 0.8775], ["O", 0.8326, 0.1688, 0.6399], ["Mg", 0.8322, 0.9904, 0.942], ["O", 0.992, 0.6517, 0.6886], ["Hf", 0.1556, 0.3184, 0.7181], ["Mg", 0.3382, 0.5062, 0.9437], ["N", 0.499, 0.6633, 0.6927], ["N", 0.4347, 0.5437, 0.8503], ["Mg", 0.9811, 0.8287, 0.8223], ["N", 0.1423, 0.6519, 0.7438], ["O", 0.8458, 0.844, 0.9102], ["O", 0.6443, 0.1607, 0.7456], ["O", 0.5076, 0.5028, 0.9562]]}, "structure_after_r2scan": {"lattice_angstrom": [[9.567, 5.524, 0.0], [-9.567, 5.524, 0.0], [0.0, 0.0, 46.807]], "sites_fractional": [["Ga", 0.9954, 0.4995, 0.5997], ["Ga", 0.1636, 0.8329, 0.5996], ["Ga", 0.9964, 0.9978, 0.6013], ["Ga", 0.1673, 0.3337, 0.5914], ["Ga", 0.3317, 0.6665, 0.5992], ["Ga", 0.3323, 0.1666, 0.6015], ["Ga", 0.4975, 0.4979, 0.6019], ["Ga", 0.6651, 0.831, 0.601], ["Ga", 0.4976, 0.9989, 0.5997], ["Ga", 0.6607, 0.3302, 0.6004], ["Ga", 0.8279, 0.6645, 0.6013], ["Ga", 0.83, 0.1652, 0.6004], ["N", 0.1633, 0.6654, 0.5862], ["N", 0.3309, 0.9979, 0.586], ["N", 0.163, 0.1635, 0.586], ["N", 0.3323, 0.5021, 0.5848], ["N", 0.4991, 0.8328, 0.5864], ["N", 0.4967, 0.3309, 0.5857], ["N", 0.665, 0.6665, 0.5862], ["N", 0.8319, 0.9998, 0.5867], ["N", 0.6648, 0.1653, 0.5863], ["N", 0.8293, 0.4983, 0.5865], ["N", 0.9967, 0.8321, 0.5868], ["N", 0.9974, 0.333, 0.5862], ["Ga", 0.1664, 0.6669, 0.5443], ["Ga", 0.3333, 0.9999, 0.5444], ["Ga", 0.1665, 0.1638, 0.5436], ["Ga", 0.336, 0.5025, 0.5431], ["Ga", 0.5008, 0.8339, 0.5444], ["Ga", 0.4998, 0.3332, 0.5446], ["Ga", 0.6667, 0.6668, 0.5448], ["Ga", 0.8329, 0.9994, 0.5448], ["Ga", 0.6659, 0.1667, 0.5444], ["Ga", 0.8318, 0.5, 0.5446], ["Ga", 0.999, 0.8326, 0.5447], ["Ga", 0.9976, 0.3333, 0.5434], ["N", 0.0, 0.5, 0.5303], ["N", 0.1667, 0.8333, 0.5303], ["N", 0.0, 0.0, 0.5303], ["N", 0.1667, 0.3333, 0.5303], ["N", 0.3333, 0.6667, 0.5303], ["N", 0.3333, 0.1667, 0.5303], ["N", 0.5, 0.5, 0.5303], ["N", 0.6667, 0.8333, 0.5303], ["N", 0.5, 0.0, 0.5303], ["N", 0.6667, 0.3333, 0.5303], ["N", 0.8333, 0.6667, 0.5303], ["N", 0.8333, 0.1667, 0.5303], ["Ga", 0.0, 0.5, 0.4885], ["Ga", 0.1667, 0.8333, 0.4885], ["Ga", 0.0, 0.0, 0.4885], ["Ga", 0.1667, 0.3333, 0.4885], ["Ga", 0.3333, 0.6667, 0.4885], ["Ga", 0.3333, 0.1667, 0.4885], ["Ga", 0.5, 0.5, 0.4885], ["Ga", 0.6667, 0.8333, 0.4885], ["Ga", 0.5, 0.0, 0.4885], ["Ga", 0.6667, 0.3333, 0.4885], ["Ga", 0.8333, 0.6667, 0.4885], ["Ga", 0.8333, 0.1667, 0.4885], ["N", 0.1667, 0.6667, 0.4748], ["N", 0.3333, 1.0, 0.4748], ["N", 0.1667, 0.1667, 0.4748], ["N", 0.3333, 0.5, 0.4748], ["N", 0.5, 0.8333, 0.4748], ["N", 0.5, 0.3333, 0.4748], ["N", 0.6667, 0.6667, 0.4748], ["N", 0.8333, 1.0, 0.4748], ["N", 0.6667, 0.1667, 0.4748], ["N", 0.8333, 0.5, 0.4748], ["N", 0.0, 0.8333, 0.4748], ["N", 1.0, 0.3333, 0.4748], ["Ga", 0.1667, 0.6667, 0.433], ["Ga", 0.3333, 1.0, 0.433], ["Ga", 0.1667, 0.1667, 0.433], ["Ga", 0.3333, 0.5, 0.433], ["Ga", 0.5, 0.8333, 0.433], ["Ga", 0.5, 0.3333, 0.433], ["Ga", 0.6667, 0.6667, 0.433], ["Ga", 0.8333, 1.0, 0.433], ["Ga", 0.6667, 0.1667, 0.433], ["Ga", 0.8333, 0.5, 0.433], ["Ga", 0.0, 0.8333, 0.433], ["Ga", 1.0, 0.3333, 0.433], ["N", 0.0, 0.5, 0.4193], ["N", 0.1667, 0.8333, 0.4193], ["N", 0.0, 0.0, 0.4193], ["N", 0.1667, 0.3333, 0.4193], ["N", 0.3333, 0.6667, 0.4193], ["N", 0.3333, 0.1667, 0.4193], ["N", 0.5, 0.5, 0.4193], ["N", 0.6667, 0.8333, 0.4193], ["N", 0.5, 0.0, 0.4193], ["N", 0.6667, 0.3333, 0.4193], ["N", 0.8333, 0.6667, 0.4193], ["N", 0.8333, 0.1667, 0.4193], ["Ga", 0.0, 0.5, 0.3775], ["Ga", 0.1667, 0.8333, 0.3775], ["Ga", 0.0, 0.0, 0.3775], ["Ga", 0.1667, 0.3333, 0.3775], ["Ga", 0.3333, 0.6667, 0.3775], ["Ga", 0.3333, 0.1667, 0.3775], ["Ga", 0.5, 0.5, 0.3775], ["Ga", 0.6667, 0.8333, 0.3775], ["Ga", 0.5, 0.0, 0.3775], ["Ga", 0.6667, 0.3333, 0.3775], ["Ga", 0.8333, 0.6667, 0.3775], ["Ga", 0.8333, 0.1667, 0.3775], ["N", 0.1667, 0.6667, 0.3638], ["N", 0.3333, 1.0, 0.3638], ["N", 0.1667, 0.1667, 0.3638], ["N", 0.3333, 0.5, 0.3638], ["N", 0.5, 0.8333, 0.3638], ["N", 0.5, 0.3333, 0.3638], ["N", 0.6667, 0.6667, 0.3638], ["N", 0.8333, 1.0, 0.3638], ["N", 0.6667, 0.1667, 0.3638], ["N", 0.8333, 0.5, 0.3638], ["N", 0.0, 0.8333, 0.3638], ["N", 1.0, 0.3333, 0.3638], ["H", 0.3333, 1.0, 0.342], ["H", 0.1667, 0.1667, 0.342], ["H", 0.3333, 0.5, 0.342], ["H", 0.5, 0.8333, 0.342], ["H", 0.6667, 0.6667, 0.342], ["H", 0.6667, 0.1667, 0.342], ["H", 0.8333, 0.5, 0.342], ["H", 0.0, 0.8333, 0.342], ["H", 1.0, 0.3333, 0.342], ["Ga", 0.0016, 0.5009, 0.9994], ["Ga", 0.1688, 0.8353, 0.9983], ["Ga", 0.0036, 0.0004, 0.9999], ["Ga", 0.1699, 0.3324, 0.9999], ["Ga", 0.3352, 0.668, 0.9992], ["Ga", 0.3355, 0.1719, 0.9978], ["Ga", 0.505, 0.4999, 0.9979], ["Ga", 0.6689, 0.8323, 0.9992], ["Ga", 0.5014, 0.0029, 0.008], ["Ga", 0.6727, 0.3368, 0.9967], ["Ga", 0.8369, 0.6676, 0.9979], ["Ga", 0.8375, 0.1678, 0.9989], ["N", 0.1691, 0.6681, 0.0126], ["N", 0.3334, 0.0012, 0.0138], ["N", 0.1674, 0.1665, 0.0144], ["N", 0.3387, 0.5032, 0.0129], ["N", 0.5022, 0.8341, 0.0134], ["N", 0.5062, 0.3362, 0.013], ["N", 0.6689, 0.6672, 0.0129], ["N", 0.8344, 0.0006, 0.0129], ["N", 0.6718, 0.1687, 0.0132], ["N", 0.8373, 0.5015, 0.0134], ["N", 0.0036, 0.8342, 0.0133], ["N", 0.001, 0.3343, 0.0133], ["Ga", 0.1665, 0.6668, 0.0547], ["Ga", 0.3306, 0.0003, 0.0558], ["Ga", 0.1667, 0.1666, 0.0553], ["Ga", 0.3346, 0.5, 0.0547], ["Ga", 0.5003, 0.8313, 0.056], ["Ga", 0.5011, 0.3341, 0.0544], ["Ga", 0.667, 0.6657, 0.0546], ["Ga", 0.8339, 0.0003, 0.0549], ["Ga", 0.6699, 0.17, 0.0557], ["Ga", 0.8338, 0.5005, 0.0547], ["Ga", 0.9999, 0.833, 0.0548], ["Ga", 0.0005, 0.3339, 0.055], ["N", 0.0, 0.5, 0.0692], ["N", 0.1667, 0.8333, 0.0692], ["N", 0.0, 0.0, 0.0692], ["N", 0.1667, 0.3333, 0.0692], ["N", 0.3333, 0.6667, 0.0692], ["N", 0.3333, 0.1667, 0.0692], ["N", 0.5, 0.5, 0.0692], ["N", 0.6667, 0.8333, 0.0692], ["N", 0.5, 0.0, 0.0692], ["N", 0.6667, 0.3333, 0.0692], ["N", 0.8333, 0.6667, 0.0692], ["N", 0.8333, 0.1667, 0.0692], ["Ga", 0.0, 0.5, 0.111], ["Ga", 0.1667, 0.8333, 0.111], ["Ga", 0.0, 0.0, 0.111], ["Ga", 0.1667, 0.3333, 0.111], ["Ga", 0.3333, 0.6667, 0.111], ["Ga", 0.3333, 0.1667, 0.111], ["Ga", 0.5, 0.5, 0.111], ["Ga", 0.6667, 0.8333, 0.111], ["Ga", 0.5, 0.0, 0.111], ["Ga", 0.6667, 0.3333, 0.111], ["Ga", 0.8333, 0.6667, 0.111], ["Ga", 0.8333, 0.1667, 0.111], ["N", 0.1667, 0.6667, 0.1246], ["N", 0.3333, 1.0, 0.1246], ["N", 0.1667, 0.1667, 0.1246], ["N", 0.3333, 0.5, 0.1246], ["N", 0.5, 0.8333, 0.1246], ["N", 0.5, 0.3333, 0.1246], ["N", 0.6667, 0.6667, 0.1246], ["N", 0.8333, 1.0, 0.1246], ["N", 0.6667, 0.1667, 0.1246], ["N", 0.8333, 0.5, 0.1246], ["N", 0.0, 0.8333, 0.1246], ["N", 1.0, 0.3333, 0.1246], ["Ga", 0.1667, 0.6667, 0.1665], ["Ga", 0.3333, 1.0, 0.1665], ["Ga", 0.1667, 0.1667, 0.1665], ["Ga", 0.3333, 0.5, 0.1665], ["Ga", 0.5, 0.8333, 0.1665], ["Ga", 0.5, 0.3333, 0.1665], ["Ga", 0.6667, 0.6667, 0.1665], ["Ga", 0.8333, 1.0, 0.1665], ["Ga", 0.6667, 0.1667, 0.1665], ["Ga", 0.8333, 0.5, 0.1665], ["Ga", 0.0, 0.8333, 0.1665], ["Ga", 1.0, 0.3333, 0.1665], ["N", 0.0, 0.5, 0.1801], ["N", 0.1667, 0.8333, 0.1801], ["N", 0.0, 0.0, 0.1801], ["N", 0.1667, 0.3333, 0.1801], ["N", 0.3333, 0.6667, 0.1801], ["N", 0.3333, 0.1667, 0.1801], ["N", 0.5, 0.5, 0.1801], ["N", 0.6667, 0.8333, 0.1801], ["N", 0.5, 0.0, 0.1801], ["N", 0.6667, 0.3333, 0.1801], ["N", 0.8333, 0.6667, 0.1801], ["N", 0.8333, 0.1667, 0.1801], ["Ga", 0.0, 0.5, 0.2219], ["Ga", 0.1667, 0.8333, 0.2219], ["Ga", 0.0, 0.0, 0.2219], ["Ga", 0.1667, 0.3333, 0.2219], ["Ga", 0.3333, 0.6667, 0.2219], ["Ga", 0.3333, 0.1667, 0.2219], ["Ga", 0.5, 0.5, 0.2219], ["Ga", 0.6667, 0.8333, 0.2219], ["Ga", 0.5, 0.0, 0.2219], ["Ga", 0.6667, 0.3333, 0.2219], ["Ga", 0.8333, 0.6667, 0.2219], ["Ga", 0.8333, 0.1667, 0.2219], ["N", 0.1667, 0.6667, 0.2356], ["N", 0.3333, 1.0, 0.2356], ["N", 0.1667, 0.1667, 0.2356], ["N", 0.3333, 0.5, 0.2356], ["N", 0.5, 0.8333, 0.2356], ["N", 0.5, 0.3333, 0.2356], ["N", 0.6667, 0.6667, 0.2356], ["N", 0.8333, 1.0, 0.2356], ["N", 0.6667, 0.1667, 0.2356], ["N", 0.8333, 0.5, 0.2356], ["N", 0.0, 0.8333, 0.2356], ["N", 1.0, 0.3333, 0.2356], ["H", 0.3333, 1.0, 0.2574], ["H", 0.1667, 0.1667, 0.2574], ["H", 0.3333, 0.5, 0.2574], ["H", 0.5, 0.8333, 0.2574], ["H", 0.6667, 0.6667, 0.2574], ["H", 0.6667, 0.1667, 0.2574], ["H", 0.8333, 0.5, 0.2574], ["H", 0.0, 0.8333, 0.2574], ["H", 1.0, 0.3333, 0.2574], ["O", 0.6511, 0.483, 0.6909], ["O", 0.0255, 0.8443, 0.8605], ["N", 0.3189, 0.8198, 0.6891], ["Mg", 0.6332, 0.3256, 0.8837], ["Mg", 0.9835, 0.8259, 0.6623], ["O", 0.7311, 0.6295, 0.8491], ["Mg", 0.8157, 0.1548, 0.7164], ["N", 0.3153, 0.4914, 0.7418], ["O", 0.9789, 0.3237, 0.7404], ["Mg", 0.1705, 0.5073, 0.7704], ["Mg", 0.9697, 0.3291, 0.6655], ["Mg", 0.1629, 0.8197, 0.8845], ["O", 0.5129, 0.5204, 0.7922], ["N", 0.1475, 0.3497, 0.7989], ["O", 0.1872, 0.4943, 0.9098], ["O", 0.9897, 0.4946, 0.6398], ["O", 0.444, 0.9918, 0.7976], ["Mg", 0.9801, 0.6365, 0.7761], ["Mg", 0.6548, 0.9931, 0.7699], ["Mg", 0.1425, 0.1771, 0.821], ["Mg", 0.6679, 0.6773, 0.8148], ["Mg", 0.322, 0.3474, 0.7721], ["O", 0.3349, 0.195, 0.7983], ["O", 0.8456, 0.1686, 0.9578], ["Mg", 0.2455, 0.5152, 0.8299], ["Mg", 0.6513, 0.3245, 0.7161], ["Mg", 0.31, 0.1533, 0.7184], ["O", 0.6576, 0.3226, 0.6401], ["Mg", 0.5105, 0.3181, 0.942], ["Mg", 0.3478, 0.6441, 0.8852], ["Mg", 0.4771, 0.476, 0.7124], ["Mg", 0.0112, 0.0049, 0.8804], ["Mg", 0.1579, 0.1549, 0.9426], ["Mg", 0.9887, 0.1594, 0.7703], ["N", 0.5808, 0.3209, 0.8414], ["Mg", 0.1708, 0.0246, 0.7758], ["Mg", 0.5048, 0.8157, 0.9345], ["Mg", 0.1573, 0.1419, 0.6644], ["Mg", 0.8184, 0.3077, 0.7681], ["Mg", 0.8152, 0.0053, 0.8194], ["Mg", 0.8671, 0.7011, 0.8831], ["O", 0.9925, 0.9967, 0.6412], ["Mg", 0.6653, 0.1648, 0.6616], ["Mg", 0.6507, 0.6601, 0.6608], ["Mg", 0.8871, 0.1959, 0.8798], ["Mg", 0.3048, 0.833, 0.7666], ["O", 0.0105, 0.501, 0.958], ["Mg", 0.8326, 0.8657, 0.7729], ["O", 0.3244, 0.6671, 0.6391], ["O", 0.6622, 0.8322, 0.9595], ["O", 0.6631, 0.8351, 0.7963], ["O", 0.5378, 0.6961, 0.9045], ["Hf", 0.8413, 0.5155, 0.9355], ["O", 0.6463, 0.9949, 0.9135], ["O", 0.31, 0.9985, 0.7436], ["Mg", 0.6554, 0.4972, 0.7672], ["Mg", 0.4669, 0.1473, 0.7672], ["O", 0.1614, 0.9846, 0.6905], ["O", 0.6623, 0.0065, 0.6892], ["O", 0.8102, 0.4963, 0.7412], ["Mg", 0.4967, 0.9965, 0.717], ["Mg", 0.4851, 0.9927, 0.8907], ["O", 0.2155, 0.6676, 0.8556], ["O", 0.8113, 0.6756, 0.7863], ["O", 0.4939, 0.9967, 0.6402], ["O", 0.179, 0.839, 0.9586], ["N", 0.3199, 0.1516, 0.641], ["O", 0.0325, 0.3633, 0.8568], ["N", 0.8357, 0.0169, 0.8605], ["Mg", 0.6883, 0.1828, 0.9317], ["Mg", 0.977, 0.0059, 0.7161], ["O", 0.3441, 0.6779, 0.9592], ["O", 0.1959, 0.1743, 0.8608], ["O", 0.8257, 0.6616, 0.6411], ["O", 0.8881, 0.4517, 0.8003], ["O", 0.6688, 0.839, 0.6408], ["Mg", 0.7617, 0.4811, 0.8279], ["O", 0.8151, 0.3232, 0.6908], ["O", 0.3096, 0.3152, 0.6913], ["O", 0.9953, 0.9955, 0.9602], ["Mg", 0.0438, 0.5127, 0.8827], ["N", 0.4838, 0.4948, 0.6405], ["O", 0.8449, 0.8168, 0.6951], ["N", 0.4915, 0.164, 0.9074], ["N", 0.842, 0.6671, 0.9581], ["O", 0.3144, 0.6771, 0.7993], ["Mg", 0.4493, 0.1297, 0.8263], ["O", 0.3499, 0.9755, 0.8561], ["Mg", 0.5057, 0.835, 0.6621], ["N", 0.483, 0.8325, 0.745], ["O", 0.683, 0.5087, 0.905], ["Mg", 0.4766, 0.6892, 0.7782], ["Mg", 0.4916, 0.3332, 0.6581], ["Mg", 0.676, 0.6745, 0.9385], ["Hf", 0.1621, 0.6535, 0.6639], ["Mg", 0.7066, 0.8814, 0.8889], ["O", 0.1644, 0.9893, 0.909], ["Mg", 0.9869, 0.4958, 0.7187], ["N", 0.993, 0.0041, 0.7986], ["N", 0.1676, 0.3338, 0.9602], ["Mg", 0.4413, 0.3873, 0.8292], ["N", 0.1414, 0.8176, 0.7981], ["N", 0.1518, 0.1639, 0.742], ["O", 0.3421, 0.8161, 0.9086], ["Mg", 0.1811, 0.6815, 0.9374], ["Mg", 0.0068, 0.8411, 0.9382], ["Mg", 0.3151, 0.118, 0.8816], ["N", 0.0052, 0.649, 0.9059], ["N", 0.1581, 0.4892, 0.6872], ["Mg", 0.3155, 0.0133, 0.9366], ["O", 0.1597, 0.8261, 0.6402], ["Mg", 0.9602, 0.3238, 0.8175], ["Mg", 0.814, 0.487, 0.6593], ["Mg", 0.823, 0.6346, 0.7092], ["N", 0.6916, 0.3356, 0.9572], ["N", 0.3325, 0.1711, 0.959], ["N", 0.8176, 0.9913, 0.742], ["O", 0.8203, 0.159, 0.7936], ["Hf", 0.02, 0.3334, 0.9372], ["Hf", 0.3459, 0.6718, 0.7189], ["Mg", 0.8304, 0.009, 0.659], ["O", 0.0317, 0.1925, 0.9084], ["O", 0.499, 0.334, 0.7436], ["Hf", 0.284, 0.8191, 0.824], ["Mg", 0.6632, 0.8495, 0.7147], ["O", 0.8499, 0.3258, 0.9049], ["Mg", 0.1685, 0.8237, 0.7162], ["O", 0.4808, 0.1461, 0.6919], ["Hf", 0.3314, 0.0006, 0.6627], ["O", 0.9955, 0.166, 0.6876], ["Mg", 0.3494, 0.5218, 0.6633], ["Mg", 0.1869, 0.3359, 0.8778], ["Mg", 0.5645, 0.5612, 0.8787], ["O", 0.8341, 0.173, 0.6399], ["Mg", 0.8316, 0.9885, 0.9417], ["O", 0.9937, 0.6549, 0.689], ["Hf", 0.1585, 0.3262, 0.718], ["Mg", 0.3358, 0.5057, 0.9452], ["N", 0.5025, 0.6692, 0.693], ["N", 0.377, 0.4942, 0.8581], ["Mg", 0.9997, 0.8475, 0.8207], ["N", 0.1439, 0.6568, 0.7441], ["O", 0.8429, 0.8442, 0.91], ["O", 0.6449, 0.1671, 0.7453], ["O", 0.5063, 0.5041, 0.957]]}, "definitions": "The barrier for holes is the channel's valence edge less the insulator's, and that for electrons is the insulator's conduction edge less the channel's. By our own rule, the glass's valence edge passes over one filled level for every 20 anions, which in oxides usually puts it 0.2 to 0.7 eV under the highest, and with nitrogen can put it further. Its conduction edge passes over up to as many empty levels that are spread over fewer than ten atoms.", "run_times": ["r²SCAN and HSE06 on the channel's crystal (4 atoms): 11 s on 16 vCPUs (Intel Xeon).", "melt, quench and vibrations of the glass with PET-MAD, 6 runs (135 atoms): 2,556 to 2,738 s each on 4 vCPUs (AMD EPYC).", "r²SCAN relaxation of the glass in the DFT code, 6 runs (135 atoms): 140 to 1,741 s each on 16 vCPUs (AMD EPYC, Intel Xeon).", "levels of the glass in the DFT code, once with HSE06 and twice with dielectric-dependent PBE0, 6 runs (135 atoms): 454 to 996 s each on 16 vCPUs (AMD EPYC, Intel Xeon).", "melt and quench of the insulator on the channel with PET-MAD, 10 runs (313 atoms): 1,336 to 3,132 s each on 16 vCPUs (AMD EPYC).", "r²SCAN relaxation of the stack in the DFT code, 10 runs (403 atoms): 524 to 1,206 s each on 16 vCPUs (AMD EPYC, Intel Xeon)."]}